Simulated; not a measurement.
{"formula": "Gd2MoO3(SeO3)3", "space_group": "P-1", "property": "band gap", "method": {"name": "HSE06, without phonons or spin–orbit coupling", "program": "dft", "known_error": "In our tests on 35 oxides of early transition metals to which it gave over 4 eV, HSE06's gap was always wider than the measured one, mostly an edge of absorption, by 1.0 eV on average."}, "notes": ["HSE06's band edges were sought on its k-mesh, at points where the ground state's bands lie at or near their edges, and where its own levels pointed to a narrower gap. So a place that symmetry doesn't fix is usually taken from those bands, and is only rough.", "HSE06 with spin–orbit coupling isn't set up here for magnets.", "Coordinates of k are in the reciprocal axes of the conventional cell.", "The remaining notes are on the crystal's structure and ground state.", "r²SCAN can choose the wrong magnetic order, or give one to a crystal that really has none."], "caution": "The crystal's structure or ground state is in some doubt; see the notes after the results.", "values": {"band_gap_eV": 4.21, "gap_type": "indirect", "valence_top_at": "zone-boundary point k = (0, 0.5, 0.5)", "conduction_bottom_at": "near k = (0.39, −0.25, 0.05)", "least_direct_gap_eV": 4.27, "least_direct_gap_at": "near k = (−0.22, 0.32, 0.18)", "band_gap_with_spin_orbit_eV": null}, "structure": {"cell": {"a": 6.574, "b": 7.137, "c": 10.891, "alpha": 85.13, "beta": 73.03, "gamma": 86.4}, "sites": [["Gd", "2i", 0.2043, 0.1802, 0.1668], ["Gd", "2i", 0.2684, 0.3601, 0.4897], ["Mo", "2i", 0.2787, 0.1093, 0.7927], ["Se", "2i", 0.2016, 0.6602, 0.2168], ["Se", "2i", 0.2116, 0.8601, 0.5078], ["Se", "2i", 0.3398, 0.6411, 0.8592], ["O", "2i", 0.0393, 0.1901, 0.3933], ["O", "2i", 0.0573, 0.8694, 0.1972], ["O", "2i", 0.0835, 0.601, 0.3803], ["O", "2i", 0.1005, 0.4997, 0.15], ["O", "2i", 0.1788, 0.8315, 0.8208], ["O", "2i", 0.2139, 0.1682, 0.9517], ["O", "2i", 0.2808, 0.0364, 0.5842], ["O", "2i", 0.307, 0.3254, 0.7008], ["O", "2i", 0.3557, 0.6638, 0.5416], ["O", "2i", 0.4306, 0.3457, 0.2677], ["O", "2i", 0.4444, 0.7326, 0.9629], ["O", "2i", 0.455, 0.9735, 0.2345]], "relaxed_in": "r²SCAN", "starting_structure": "a measured one from the Crystallography Open Database"}, "ground_state": {"method": "r²SCAN", "program": "dft", "energy_above_hull_meV_per_atom": 0, "band_gap_eV": 3.23, "magnetic_order": "antiferromagnetic", "kind_of_order_is_decided_in_this_method": false}, "notes_on_the_results": {"notes": ["The remaining notes are on the crystal's structure and ground state.", "The magnetic order is undecided, since the lowest states are too close to rank with confidence."]}, "run_times": {"this_property": ["HSE06 single point with band energies (36 atoms, 12 k-points, bands at 8 k-points, spin-polarised): 2.7 min on 16 vCPUs (AMD EPYC)."]}}